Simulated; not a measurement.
{"material": "amorphous Hf₀.₇Lu₀.₃O₁.₈₅ on Si", "family": "amorphous insulators on silicon, germanium and other cubic channels", "design": {"channel": "Si", "host": "Hf", "guest": "Lu", "share": 0.3, "nitrogen": 0}, "what": "one cell of amorphous Hf₀.₇Lu₀.₃O₁.₈₅", "formula": "Hf24Lu10O63", "method": "Quenched from the melt with the learned potential PET-MAD, which also gave the vibrations, and relaxed with its cell in r²SCAN (our DFT code). The gap with vibrations is from one snapshot, so its difference from the gap at rest is noisy. A gap is at Γ. It passes over one filled level for every 20 anions, and up to as many empty ones that are spread over fewer than ten atoms. The optical permittivity is from r²SCAN in VASP.", "check_against_measurements": {"summary": "This method failed its check, against internal photoemission from one group on 12 channels and photoemission from seven groups on silicon. Between channels, a change in the insulator's conduction edge over the channel's valence edge was 0.68 eV off (root mean square), where 0.5 was allowed and predicting no change gives 0.70. A change of insulator was 0.69 eV off for electrons, against 0.64, and 0.87 for holes, against 0.92. Without silica, both were about twice as far off as predicting no change. Against internal photoemission, the conduction edges of insulators other than silica lay 0.5 eV too low on silicon, on average, and 0.5 eV too high on germanium. Barriers for holes were 0.7 eV too high on average, and Al₂O₃'s and HfO₂'s on silicon 0.9 to 2.3 eV too high. Nine of the alloy channels weren't compared, SiGe among them. The channel's gap, which the barrier for electrons subtracts, is unchecked, as are the density, the permittivity and the bonds.", "properties": {}}, "caveats": ["By our own rule, a cell is partly crystallised if its cations' strongest Bragg peak is over half a perfect crystal's. Glassy ones have 0.15 to 0.4 of it, and some lie between.", "The hybrid's gaps of these glasses can miss those of real films by about 2 eV either way. Silica's is 9.9 eV against a measured 8.9 (Afanas'ev and Stesmans, 2000)."], "quench_ps": 13.8, "partly_crystallised": false, "density_g_cm3": 9.422, "optical_permittivity_zz": 4.181, "gap_ev": {"r2scan": 4.126, "hse06": 5.2, "dielectric_dependent_pbe0": 5.858, "dielectric_dependent_pbe0_with_vibrations": 5.712}, "cations": {"Hf": {"anions_around": 6.625, "median_bond_angstrom": 2.112}, "Lu": {"anions_around": 6.8, "median_bond_angstrom": 2.245}}, "largest_force_left_ev_angstrom": 0.031, "structure_from_learned_potential": {"lattice_angstrom": [[10.762, 0.0, 0.0], [0.0, 10.762, 0.0], [0.0, 0.0, 10.762]], "sites_fractional": [["Hf", 0.1318, 0.2474, 0.7765], ["O", 0.6648, 0.9577, 0.0131], ["Hf", 0.9054, 0.017, 0.5954], ["O", 0.9695, 0.7855, 0.9744], ["O", 0.8035, 0.3782, 0.4419], ["O", 0.5663, 0.3772, 0.3035], ["Hf", 0.4312, 0.5107, 0.2937], ["Hf", 0.5657, 0.0623, 0.5328], ["Hf", 0.9182, 0.7345, 0.143], ["Hf", 0.3854, 0.9179, 0.8047], ["Hf", 0.7163, 0.5517, 0.2491], ["Lu", 0.0027, 0.7408, 0.5777], ["Lu", 0.6829, 0.9222, 0.2131], ["O", 0.0663, 0.7184, 0.7708], ["O", 0.6809, 0.131, 0.1896], ["O", 0.0528, 0.1585, 0.6274], ["O", 0.4724, 0.8196, 0.1497], ["O", 0.5873, 0.5676, 0.8828], ["Hf", 0.7944, 0.2313, 0.3047], ["O", 0.885, 0.6202, 0.3088], ["O", 0.5461, 0.8372, 0.8231], ["O", 0.0852, 0.3721, 0.4279], ["O", 0.427, 0.0697, 0.9275], ["O", 0.671, 0.4635, 0.6745], ["Lu", 0.0619, 0.5536, 0.3185], ["O", 0.6029, 0.5814, 0.384], ["Hf", 0.1414, 0.2583, 0.2829], ["O", 0.2618, 0.8539, 0.9405], ["O", 0.3615, 0.688, 0.3226], ["Lu", 0.0429, 0.0, 0.2231], ["O", 0.6275, 0.1893, 0.4097], ["O", 0.3081, 0.8667, 0.4702], ["O", 0.7054, 0.9815, 0.631], ["O", 0.1168, 0.5492, 0.9352], ["O", 0.0639, 0.4102, 0.1726], ["Hf", 0.4727, 0.2136, 0.2808], ["O", 0.2914, 0.5479, 0.6862], ["O", 0.3016, 0.7865, 0.7022], ["O", 0.7967, 0.3858, 0.1953], ["O", 0.8772, 0.5688, 0.0496], ["Hf", 0.7145, 0.9471, 0.8267], ["O", 0.7207, 0.7264, 0.1597], ["O", 0.0674, 0.3987, 0.6709], ["O", 0.6435, 0.1203, 0.8317], ["Hf", 0.8926, 0.3786, 0.0303], ["O", 0.9637, 0.1887, 0.2217], ["O", 0.243, 0.9223, 0.1951], ["Hf", 0.7138, 0.317, 0.7936], ["O", 0.0895, 0.0191, 0.0337], ["O", 0.879, 0.9034, 0.2137], ["Lu", 0.0682, 0.9201, 0.8567], ["O", 0.3897, 0.4972, 0.4815], ["O", 0.7552, 0.2637, 0.9795], ["O", 0.4867, 0.2908, 0.0966], ["O", 0.0794, 0.9243, 0.6335], ["O", 0.4003, 0.0893, 0.4154], ["O", 0.3158, 0.4967, 0.1323], ["Hf", 0.2747, 0.0466, 0.0489], ["O", 0.2755, 0.2651, 0.6351], ["O", 0.3729, 0.6337, 0.953], ["O", 0.0979, 0.7029, 0.1968], ["O", 0.8863, 0.1491, 0.4531], ["Hf", 0.9174, 0.6346, 0.8619], ["O", 0.8997, 0.8749, 0.4863], ["Hf", 0.9371, 0.3059, 0.5562], ["Hf", 0.4717, 0.4589, 0.9886], ["Lu", 0.2278, 0.0424, 0.5475], ["O", 0.3218, 0.3281, 0.3254], ["Hf", 0.657, 0.6419, 0.7221], ["Lu", 0.4223, 0.211, 0.7675], ["O", 0.215, 0.0797, 0.8185], ["Hf", 0.2365, 0.6507, 0.8247], ["O", 0.0442, 0.297, 0.9378], ["Hf", 0.2244, 0.4294, 0.5569], ["O", 0.8319, 0.2318, 0.6842], ["Hf", 0.5947, 0.1508, 0.0163], ["O", 0.5776, 0.9301, 0.383], ["O", 0.8482, 0.4472, 0.8553], ["Hf", 0.3558, 0.6916, 0.5357], ["O", 0.5557, 0.5512, 0.1305], ["O", 0.8484, 0.6516, 0.6775], ["O", 0.1491, 0.6137, 0.4924], ["O", 0.291, 0.3416, 0.8814], ["O", 0.54, 0.3258, 0.8747], ["O", 0.4164, 0.0311, 0.6584], ["Lu", 0.2865, 0.7275, 0.1219], ["O", 0.7529, 0.7456, 0.8673], ["O", 0.8921, 0.9808, 0.7897], ["O", 0.2246, 0.2177, 0.1164], ["Hf", 0.1861, 0.3987, 0.0267], ["Lu", 0.6089, 0.3926, 0.5022], ["Hf", 0.4015, 0.9124, 0.3108], ["O", 0.1466, 0.0974, 0.3709], ["O", 0.5244, 0.6943, 0.6052], ["O", 0.4385, 0.0624, 0.1715], ["O", 0.5594, 0.2396, 0.6285], ["Lu", 0.5869, 0.732, 0.0061]]}, "structure_after_r2scan": {"lattice_angstrom": [[10.727, 0.108, -0.144], [0.108, 10.641, 0.09], [-0.144, 0.09, 10.875]], "sites_fractional": [["Hf", 0.1296, 0.2484, 0.7808], ["O", 0.6663, 0.9555, 0.0149], ["Hf", 0.8975, 0.0195, 0.5949], ["O", 0.9747, 0.7864, 0.9737], ["O", 0.8, 0.3861, 0.4374], ["O", 0.5681, 0.373, 0.3054], ["Hf", 0.4324, 0.5112, 0.2948], ["Hf", 0.5576, 0.0591, 0.5309], ["Hf", 0.9204, 0.7343, 0.1391], ["Hf", 0.383, 0.917, 0.8038], ["Hf", 0.7205, 0.5526, 0.2621], ["Lu", 0.9933, 0.738, 0.5769], ["Lu", 0.6831, 0.921, 0.2174], ["O", 0.0653, 0.7188, 0.7682], ["O", 0.6784, 0.1312, 0.1932], ["O", 0.0461, 0.1609, 0.6334], ["O", 0.4718, 0.814, 0.1496], ["O", 0.5961, 0.5675, 0.8891], ["Hf", 0.7911, 0.2346, 0.305], ["O", 0.8955, 0.62, 0.3115], ["O", 0.5469, 0.8364, 0.823], ["O", 0.0883, 0.3728, 0.4289], ["O", 0.4297, 0.0681, 0.9262], ["O", 0.6624, 0.4633, 0.6784], ["Lu", 0.0759, 0.559, 0.3176], ["O", 0.5986, 0.5805, 0.3868], ["Hf", 0.1438, 0.2598, 0.2854], ["O", 0.2628, 0.8528, 0.9393], ["O", 0.3568, 0.6897, 0.3216], ["Lu", 0.0425, 0.0072, 0.2088], ["O", 0.6323, 0.1815, 0.4126], ["O", 0.3077, 0.8679, 0.4693], ["O", 0.6992, 0.9806, 0.6355], ["O", 0.1219, 0.55, 0.9346], ["O", 0.0706, 0.4134, 0.1721], ["Hf", 0.4747, 0.2094, 0.2779], ["O", 0.2966, 0.5426, 0.6899], ["O", 0.2997, 0.786, 0.7013], ["O", 0.7945, 0.3905, 0.1952], ["O", 0.8861, 0.5681, 0.0491], ["Hf", 0.7148, 0.9472, 0.8272], ["O", 0.7248, 0.7248, 0.1643], ["O", 0.0652, 0.4032, 0.671], ["O", 0.647, 0.1243, 0.8331], ["Hf", 0.8967, 0.3747, 0.0392], ["O", 0.9595, 0.1978, 0.2144], ["O", 0.2425, 0.9246, 0.1892], ["Hf", 0.7175, 0.3202, 0.8012], ["O", 0.0892, 0.0248, 0.0229], ["O", 0.8822, 0.9058, 0.2094], ["Lu", 0.0677, 0.9199, 0.853], ["O", 0.3864, 0.4945, 0.4806], ["O", 0.7577, 0.2617, 0.9863], ["O", 0.4862, 0.289, 0.0948], ["O", 0.0726, 0.9241, 0.6277], ["O", 0.397, 0.0887, 0.4098], ["O", 0.3201, 0.5006, 0.129], ["Hf", 0.2768, 0.0469, 0.044], ["O", 0.2696, 0.2607, 0.6365], ["O", 0.378, 0.6337, 0.9487], ["O", 0.1015, 0.7075, 0.1937], ["O", 0.8906, 0.1543, 0.4514], ["Hf", 0.9232, 0.6322, 0.8644], ["O", 0.8819, 0.8758, 0.4904], ["Hf", 0.9363, 0.3112, 0.5555], ["Hf", 0.4797, 0.4611, 0.9925], ["Lu", 0.2214, 0.0412, 0.547], ["O", 0.3231, 0.33, 0.3183], ["Hf", 0.6562, 0.6429, 0.7269], ["Lu", 0.4228, 0.2109, 0.7668], ["O", 0.216, 0.076, 0.8171], ["Hf", 0.2385, 0.6484, 0.8215], ["O", 0.0467, 0.2978, 0.941], ["Hf", 0.2251, 0.4294, 0.5615], ["O", 0.8211, 0.2422, 0.6749], ["Hf", 0.5972, 0.1496, 0.016], ["O", 0.5754, 0.9249, 0.3824], ["O", 0.8511, 0.4451, 0.8608], ["Hf", 0.3527, 0.6918, 0.5364], ["O", 0.5623, 0.5496, 0.1348], ["O", 0.8454, 0.6472, 0.6807], ["O", 0.1491, 0.6179, 0.4966], ["O", 0.2861, 0.3344, 0.8808], ["O", 0.5403, 0.328, 0.8743], ["O", 0.4117, 0.0278, 0.6573], ["Lu", 0.2864, 0.7274, 0.1139], ["O", 0.7581, 0.7464, 0.8687], ["O", 0.8901, 0.9851, 0.7882], ["O", 0.225, 0.2127, 0.1214], ["Hf", 0.1917, 0.3954, 0.0281], ["Lu", 0.6079, 0.3877, 0.5066], ["Hf", 0.3999, 0.9065, 0.3091], ["O", 0.1414, 0.0944, 0.3681], ["O", 0.522, 0.6957, 0.6067], ["O", 0.4417, 0.0578, 0.1698], ["O", 0.545, 0.2348, 0.6199], ["Lu", 0.59, 0.7332, 0.0087]]}, "run_times": ["r²SCAN and HSE06 on the channel's crystal in our DFT code (8 atoms): 26 s on 16 vCPUs (Intel Xeon).", "melt, quench and vibrations of the glass with PET-MAD, 6 runs (97 atoms): 1,562 to 2,015 s each on 4 vCPUs (AMD EPYC).", "r²SCAN relaxation of the glass in our DFT code, 6 runs (97 atoms): 125 to 621 s each on 16 vCPUs (AMD EPYC, Intel Xeon).", "levels of the glass in our DFT code, once with HSE06 and twice with dielectric-dependent PBE0, 6 runs (97 atoms): 399 to 731 s each on 16 vCPUs (AMD EPYC, Intel Xeon).", "melt and quench of the insulator on the channel with PET-MAD, 10 runs (218 atoms): 558 to 1,897 s each on 16 vCPUs (AMD EPYC, Intel Xeon).", "r²SCAN relaxation of the stack in our DFT code, 10 runs (218 atoms): 153 to 348 s each on 16 vCPUs (AMD EPYC, Intel Xeon)."]}